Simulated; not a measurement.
{"formula": "PbFe(TeO3)2", "space_group": "C2/c", "property": "magnetic ground state among collinear orders", "method": {"name": "r²SCAN+U+rVV10 (U = 2.5 eV on Fe)", "program": "dft", "known_error": "On oxides and halides with a U in our tests, it told rightly whether a magnet has a net moment or is an antiferromagnet in 158 of 184, missed measured ordered moments by 0.3 μB on average, and gave an order to 10 of 11 that really have none. Its competing phases and elements may have used any of our builds. Put on one zero, their energies agreed within 0.13 meV per atom in nine of ten, but about one magnetic run in fifty ended in another state."}, "notes": ["The moments are spins alone, and a site's is that within a sphere whose radius is about 0.4 of its atom's shortest bond.", "A label such as O1 counts that element's sites, in the structure's order.", "The values with spin–orbit coupling rest on a further run, with no atom moved and the spins started along c. All the others leave it out.", "In our tests on oxides, the gap in r²SCAN with a U missed measured ones by 0.5 eV on average, and was about as often too wide as too narrow."], "caution": "Some of these results are doubtful; see the notes after them.", "values": {"magnetic_order": "ferromagnetic", "kind_of_order_is_decided_in_this_method": false, "net_moment_μB_per_formula_unit": 4.0, "magnetisation_T": 0.27, "site_moments_μB": {"Fe": 3.32, "O1": 0.04, "O2": 0.04}, "with_spin_orbit": {"sizes_of_spin_moments_μB": {"Fe": 3.32}, "net_spin_moment_μB_per_formula_unit": 4.0}, "without_it_on_the_same_k_points": {"sizes_of_spin_moments_μB": {"Fe": 3.32}, "net_spin_moment_μB_per_formula_unit": 4.0}, "list_of_orders": [{"order": "parallel spins", "energy_meV_per_magnetic_atom": 0}, {"order": "spins opposed in half of the Fe–Fe pairs at 5.19 Å, half at 5.85 Å and half at 6.55 Å", "energy_meV_per_magnetic_atom": 0.3}, {"order": "spins opposed in half of the Fe–Fe pairs at 5.19 Å, half at 5.85 Å and all at 6.55 Å", "energy_meV_per_magnetic_atom": 0.3}, {"order": "spins opposed in none of the Fe–Fe pairs at 5.19 Å, none at 5.85 Å and all at 6.55 Å", "energy_meV_per_magnetic_atom": 0.3}, {"order": "spins opposed in all of the Fe–Fe pairs at 5.19 Å, none at 5.85 Å and half at 6.55 Å", "energy_meV_per_magnetic_atom": 0.4}]}, "structure": {"cell": {"a": 9.29, "b": 12.361, "c": 5.969, "beta": 97.62}, "sites": [["Pb", "4e", 0, 0.1228, 0.25], ["Fe", "4e", 0, 0.736, 0.25], ["Te", "8f", 0.205, 0.4009, 0.2294], ["O", "8f", 0.1016, 0.2911, 0.0518], ["O", "8f", 0.1553, 0.1879, 0.61], ["O", "8f", 0.1768, 0.0423, -0.0271]], "relaxed_in": "r²SCAN+U+rVV10 (U = 2.5 eV on Fe)", "starting_structure": "a calculated one from the Alexandria database"}, "ground_state": {"method": "r²SCAN+U+rVV10", "program": "dft", "energy_above_hull_meV_per_atom": 107}, "notes_on_the_results": {"notes": ["By their coarse meshes of k-points, the list's energies can be several meV off.", "The lowest orders that were compared lie within 1 meV per magnetic atom of each other, so in this method the crystal would order only below about 10 K, if at all, unless other pairs of spins couple more strongly.", "The crystal's strongest bonds, judged by their lengths, formed layers before its relaxation, and now form a three-dimensional network.", "The magnetic order is undecided, since the lowest states are too close to rank with confidence. One of them has opposed spins and no net moment, and the values are for another.", "This is the lowest state found from 15 collinear starts. The list's distances and energies, per Fe, are from rougher runs with fewer k-points, on the structure relaxed from parallel spins. With the full k-points, and relaxed only where that promised a gain, the best other state lies 0.3 meV per Fe higher. The gap depends on the order: in r²SCAN+U+rVV10 and on the same k-points, another state, with opposed spins and no net moment, has a gap that is 0.05 eV wider. The list leaves out further states, from +0.4 up.", "The electrons with a U may settle in several states, and this is the lowest that a search found in this cell."]}}